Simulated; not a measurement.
{"formula": "Pb4FeSb6S14", "space_group": "P2_1/c", "property": "relaxed structure and ground state", "method": {"name": "BLYP", "program": "dft", "in_general": "The crystal is relaxed with density functional theory in a plane-wave PAW code, using BLYP, a GGA functional, with spin. DFT starts from a learned potential's guess (PET-MAD or PET-OMat) where that lies near the starting structure, and from the starting structure too where the guess goes far. A few collinear magnetic orders are tried wherever a moment survives, and the relaxation keeps the starting symmetry unless such an order lowers it. All this is at 0 K, for perfectly ordered crystals, without zero-point energy, spin–orbit coupling, a Hubbard U or long-range dispersion forces.", "caveats": ["Spin–orbit coupling, which is left out, may narrow or close this gap. In our tests on 186 insulators with lead, pooled over methods from PBE and r²SCAN to hybrids and G₀W₀, it took 0.3 eV off the gap in the median, and up to 1.4."]}, "values": {"volume_Å3_per_atom": 28.86, "density_g_per_cm3": 4.75, "formation_energy_eV_per_atom": -0.35, "band_gap_eV": 0.32, "least_direct_gap_eV": 0.39, "magnetic_order": "antiferromagnetic", "net_spin_moment_μB_per_formula_unit": 0.0, "largest_atomic_spin_moment_μB": 3.26}, "structure": {"cell": {"a": 4.311, "b": 20.226, "c": 16.594, "beta": 94.06}, "sites": [["Pb", "4e", 0.0796, 0.1423, 0.1822], ["Pb", "4e", 0.1281, 0.2522, 0.4197], ["Fe", "2a", 0, 0, 0], ["Sb", "4e", 0.2555, 0.6645, 0.8882], ["Sb", "4e", 0.2994, 0.5654, 0.113], ["Sb", "4e", 0.3587, 0.0475, 0.8183], ["S", "4e", 0.0205, 0.5942, 0.5884], ["S", "4e", 0.063, 0.0127, 0.2858], ["S", "4e", 0.1126, 0.114, 0.489], ["S", "4e", 0.186, 0.2032, 0.7026], ["S", "4e", 0.3298, 0.7286, 0.4642], ["S", "4e", 0.3801, 0.6689, 0.1931], ["S", "4e", 0.4387, 0.5504, 0.4077]], "relaxed_in": "BLYP", "starting_structure": "a measured one from the Crystallography Open Database", "before_relaxation": {"space_group": "P2_1/c", "cell": {"a": 4.024, "b": 19.074, "c": 15.737, "beta": 91.89}, "sites": [["Pb", "4e", 0.0362, 0.1406, 0.1823], ["Pb", "4e", 0.0585, 0.2398, 0.4253], ["Fe", "2a", 0, 0, 0], ["Sb", "4e", 0.3814, 0.6591, 0.87], ["Sb", "4e", 0.3819, 0.5488, 0.1042], ["Sb", "4e", 0.4109, 0.0633, 0.8198], ["S", "4e", 0.0126, 0.6063, 0.5812], ["S", "4e", 0.031, 0.0038, 0.2859], ["S", "4e", 0.0452, 0.1021, 0.503], ["S", "4e", 0.077, 0.2036, 0.7243], ["S", "4e", 0.4301, 0.7309, 0.4479], ["S", "4e", 0.4492, 0.6591, 0.1826], ["S", "4e", 0.4767, 0.5437, 0.4042]]}}, "measured": ["Measured at an unlisted temperature: a = 4.024 Å, b = 19.074 Å, c = 15.737 Å and β = 91.89° (Léone et al., Solid State Sciences, 2003; COD 9012800). The relaxed volume is 19.6% larger. In the measured cell, the relaxed fractional coordinates put the farthest atom 0.60 Å from its measured place. One Sb atom's 4 nearest S in the measured crystal lie at a mean of 2.65 Å, and in the relaxed one the same atoms lie at a mean of 2.74 Å. Either the calculation or the measurement may be at fault, since published coordinates are often much less sure than the cell."], "notes_on_the_results": {"notes": ["Relaxed Pb₄FeSb₆S₁₄: space group P2_1/c, 50 atoms in the primitive cell, 28.86 Å³ per atom, 4.75 g/cm³", "Neighbours: Pb1 has 7 S at 3.01 to 3.38 Å [1 more S at 4.04 Å]. Pb2 has 6 S at 2.88 to 3.38 Å [1 more S at 3.74 Å]. Fe has 6 S (2 at 2.40, 2 at 2.71 and 2 at 2.95 Å, the nearest two 180° apart) [FeS₆ octahedron, uneven bonds, angles 81 to 99°]. Sb1 has 4 S (2 at 2.47 to 2.51 and 2 at 2.86 to 3.03 Å, the nearest two 96° apart) [SbS₄, with angles of 87 to 161°; 1 more S at 3.44 Å]. Sb2 has 5 S (3 at 2.49 to 2.60 and 2 at 3.30 Å) [SbS₃ trigonal pyramid]. Sb3 has 4 S (3 at 2.48 to 2.71 and 1 at 3.14 Å) [SbS₄, with angles of 82 to 164°; 1 more S at 3.36 Å]. S1 has 1 Fe at 2.40 Å, 2 Sb at 2.51 and 3.14 Å and 1 Pb at 3.17 Å. S2 has 4 Sb (2 at 2.60 to 2.71 and 2 at 3.30 to 3.36 Å, the nearest two 101° apart) and 1 Pb at 3.14 Å. S3 has 3 Sb (1 at 2.56, 1 at 2.86 and 1 at 3.30 Å) and 1 Pb at 3.02 Å. S4 has 2 Sb at 2.47 and 3.03 Å and 1 Pb at 3.17 Å. S5 has 1 Sb at 2.51 Å and 3 Pb (1 at 2.88, 1 at 2.95 and 1 at 3.38 Å). S6 has 1 Sb at 2.49 Å and 4 Pb at 3.01 to 3.38 Å. S7 has 1 Sb at 2.48 Å, 2 Fe at 2.71 and 2.95 Å and 2 Pb at 3.19 and 3.23 Å. The shortest Fe–Sb distance is 3.61 Å.", "DFT ends in this structure both from the starting structure and from a learned potential's guess.", "Formation energy: −0.350 eV per atom, from fcc Pb (space group Fm-3m), ferromagnetic bcc Fe (space group Im-3m), rhombohedral Sb (space group R-3m) and orthorhombic S₈ (space group Fddd).", "Magnetism: undecided, since the lowest states are too close to rank with confidence. One has a net moment of 4.0 μB per formula unit, and the results here are for another, which is antiferromagnetic, with no net moment. Spins are parallel out to 12.93 Å, and opposed in all of the Fe–Fe pairs at 13.08 Å and in all at 13.59 Å. The spins form alternating (010) layers, 10.1 Å apart. The moments within atomic spheres, whose radii are about 0.4 of each atom's shortest bond and so grow with it, are Fe ±3.26, S1 ±0.05, S7 ±0.06 μB.", "This is the lowest state found from ten collinear starts. On the structure relaxed from parallel spins, rougher runs with fewer k-points give the states these energies in meV per Fe, by the share of Fe–Fe pairs that are opposed: this order (none at 4.31 Å and all at 13.08 Å), −0.7; none at 4.31 Å and half at 13.08 Å, −0.4; parallel, 0; all at 4.31 Å and none at 13.08 Å, +17.5. With the full k-points, and relaxed only where that promised a gain, this state lies 0.6 meV per Fe below parallel spins. Relaxing this order promised next to no gain, so its structure is the one to which the parallel start relaxed. The list leaves out further states, from +17.5 up.", "Band gap (BLYP): 0.32 eV, indirect, from a point near k = (0.29, 0, 0) to the zone-boundary point k = (0, 0.5, 0). The least direct gap is 0.39 eV, at the zone-boundary point k = (0.5, 0, −0.5). Spin–orbit coupling, which is left out, may narrow or close this gap. In our tests on 186 insulators with lead, pooled over methods from PBE and r²SCAN to hybrids and G₀W₀, it took 0.3 eV off the gap in the median, and up to 1.4. Here k is in the reciprocal axes of the conventional cell."]}, "run_times": {"this_calculation": ["The learned potential PET-OMat, first guess at the structure, which DFT may not use (50 atoms): 16 s on 4 vCPUs (AMD EPYC).", "BLYP single point, 17 runs (spin-polarised): from 13 s (50 atoms, 10 k-points, light settings) to 2.7 min (100 atoms, 16 k-points, light settings) on 16 vCPUs, summing to 15 min.", "BLYP single point (50 atoms, 10 k-points, light settings): 59 s on 4 vCPUs (Intel Xeon).", "BLYP relaxation, 6 runs (50 atoms, spin-polarised): from 19 s (8 k-points, 2 steps) to 2.3 min (16 k-points, 13 steps) on 16 vCPUs (AMD EPYC), summing to 7.4 min.", "BLYP single point with band energies, 2 runs (50 atoms, 28 k-points, spin-polarised): 2.2 min (bands at 74 k-points) and 13 min (bands at 59 k-points) on 16 vCPUs.", "Together these used 10 vCPU-hours."]}}